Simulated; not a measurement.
{"formula": "Sc6In2B", "space_group": "Fm-3m", "property": "optical response and colour of a metal", "method": {"name": "r²SCAN", "program": "dft", "known_error": "In our tests on 21 metals, its reflectance near 633 nm missed the measured one by 4 percentage points in the median, but by 19 to 28 in copper, TiN and AuAl₂, and in an earlier test by 38 in VN."}, "notes": ["The spectrum is that of independent particles, without local fields or spin–orbit coupling. The free electrons' damping isn't calculated, but taken as 0.1 eV. The transitions between bands are smeared by 0.1 eV, and their lifetimes, which would smooth peaks and dips, are left out.", "A reflectance is a flat surface's at normal incidence, and the colour is that of its mirror reflection in daylight. They and ε are means over polarisations. The film is free-standing and has that mean ε, and the sunlight is AM1.5G. The sphere is far smaller than the wavelength, and a value for a range is a mean over photon energy. The dip is the lowest clear local minimum from 390 to 750 nm, and its place is only rough.", "The lowest plasmon is taken as the first energy at which ε₁ rises through zero with an ε₂ under 2, or under 5 if that zero is sharp. The strongest peak of energy loss can lie far higher. Over 8 eV ε₁ often grazes zero, so the plasmon can be many eV wide, and another zero could have counted. Its energy hasn't been tested against measurement."], "values": {"unscreened_plasma_energy_of_free_electrons_eV": 1.77, "lowest_plasmon_eV": 13.09, "interband_onset_eV": null, "reflectance_percent": {"450 nm": 45, "550 nm": 46, "633 nm": 52, "650 nm": 54}, "permittivity_at_633_nm": {"ε1": -1.9, "ε2": 15}, "dip_in_reflectance": {"wavelength_nm": 490, "reflectance_percent": 42}, "interband_ε2": {"0.5 eV": 38, "0.75 eV": 19, "1 eV": 28, "1.25 eV": 28, "1.5 eV": 25, "2 eV": 14, "3 eV": 13, "5 eV": 11}, "plasmonic_quality_−ε1/ε2_at_633_nm": 0.12, "colour_CIELAB": {"L*": 73, "a*": 4, "b*": 2, "C*": 5}, "sunlight_absorbed_by_an_opaque_piece_percent": 49, "daylight_through_a_10_nm_film_percent": 32, "absorption_of_a_small_sphere_in_water_um2_per_um3": {"400 to 700 nm": 17, "700 to 1350 nm": 4.6}, "mean_interband_ε2_from_800_to_2500_nm": 26}, "structure": {"cell": {"a": 9.204}, "sites": [["Sc", "24e", 0.2482, 0, 0], ["In", "8c", 0.25, 0.25, 0.25], ["B", "4a", 0, 0, 0]], "relaxed_in": "r²SCAN", "starting_structure": "a calculated one from the Alexandria database"}, "ground_state": {"method": "r²SCAN", "program": "dft", "energy_above_hull_meV_per_atom": 0, "magnetic_order": "none"}, "notes_on_the_results": {"notes": ["The mean ε₁ first rises through zero at 0.23 eV, but with an ε₂ of 41 that is too damped to count as a plasmon. The lowest zero that is sharp, or has little loss, is the plasmon at 13.09 eV.", "Up to 8 eV, the mean ε₂ of the transitions between bands has local peaks of 44 at 0.4 eV, 34 at 1.1 eV, 13 at 5.2 eV and 4.0 at 6.7 eV. It is already over 1 at 0.3 eV, the lowest energy that is looked at, so no onset is given. A clear window, in which it stays under 1 just above the plasmon, is looked for only where the plasmon lies under 5 eV.", "Between 0.5 and 5 eV, a small sphere of it in water absorbs with its most prominent peak at 4.04 eV, where its cross-section for each volume is 67 μm² per μm³ and ε is −1.5 + 5.7i. The sphere's plasmon needs ε₁ near −3.5 and a small ε₂."]}, "run_times": {"this_property": ["r²SCAN single point with independent-particle optics (9 atoms, 7×7×7 k-mesh, 138 bands, k·p interpolation between the k-points): 45 s on 4 vCPUs (AMD EPYC)."]}}